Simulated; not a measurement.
{"reaction": "TiCl3(OSiMe3) → TiCl3 + OSiMe3", "what": "Loss of OSiMe3 from trichloro(trimethylsiloxo)titanium as a radical, in the gas", "ligands": {"OSiMe3": "trimethylsiloxo"}, "about": "Each species is calculated as one uncharged molecule in vacuum, in its lowest form found, whatever its form in a real solid, liquid or vapour. Molecules are chosen to fill series, and some have never been made.", "series": ["Loss of OSiMe3 from MCl3(OSiMe3) as a radical, in the gas", "Loss of X from TiCl3X as a radical, in the gas", "Loss of OSiMe3 from Ti(OSiMe3)Z3 as a radical, in the gas"], "method": {"program": "The DFT code, in Gaussian basis sets, with all electrons and scalar relativity (X2C).", "structures": "Shapes, conformers and spins were searched with the learned potential OrbMol-v2. The lowest few of each spin were then relaxed in PBE0-D3(BJ), which also gave the harmonic vibrations. That used x2c-TZVPPall on C and H, and the energies' basis on other atoms.", "energies": "Single points on those structures, each with a search for lower electronic states, in x2c-TZVPPall (quadruple zeta from K on) with added diffuse functions, and with no counterpoise correction. Open shells are unrestricted, and so is a singlet where that lowers it. Each species has the spin that is lowest in ωB97M-V, which is the main method. ωB97M(2) is a double hybrid. Its second-order term can fail badly for a partly filled d shell, above all in the first row.", "CCSD(T)": "On restricted Hartree–Fock orbitals, in x2c-TZVPPall, plus MP2's change on going to x2c-QZVPPall with added diffuse functions. Hf to Hg instead have cc-pwCVTZ-PP and cc-pwCVQZ-PP, with core potentials. The valence is correlated, with any shells just under it, and the rest is frozen. It isn't extrapolated to a complete basis.", "thermal_terms": "An ideal gas at 1 bar, of rigid rotors with PBE0-D3(BJ)'s unscaled harmonic vibrations. The entropy of modes under about 100 cm⁻¹ is damped by Grimme's formula. Only one conformer counts, so entropies and free energies of floppy molecules are rough. All the methods share these terms, and the spin–orbit shift.", "charges_and_bond_orders": "Intrinsic charges and spin populations come from the DFT code's own form of intrinsic atomic orbitals, and bond orders are Wiberg–Mayer indices in similar orbitals.", "spin_orbit_coupling": "Only degenerate radicals' first-order lowering is counted, from their PBE0 orbitals, or for a free atom from the DFT code's built-in PBE atom."}, "check_against_measurements": "This reaction counts as unchecked, as the check had too few cases like it. On 30 measured transition metals' bond enthalpies (nearly all to F, Cl or methyl, and none of them to Zr or Hf), ωB97M-V is off by a mean of 18 kJ/mol (4.8%), and passes the marks that were set beforehand.", "check_of_the_search": "Of 139 random reactions that were searched again, with 2.5 times the effort and other random starts, 0 of 263 species and 2 of 32 saddles came out over 4 kJ/mol lower. The largest fall in a barrier was 41 kJ/mol (13%). The reaction enthalpies moved by a mean of 0.1 kJ/mol (0.04%). That leaves out 1 whose repeat hadn't ended.", "doubts": ["Some of these results are doubtful; see the notes after them."], "products_less_reactants": {"enthalpy_at_298_K_kJ_per_mol": {"ωB97M-V": 445.8, "PBE0-D3(BJ)": 452.4, "r²SCAN-D4": 476.4, "ωB97M(2)": 478.5, "CCSD(T)": 484.2}, "agreement": "The 5 values agree on its sign. They span 38 kJ/mol, or 9% of ωB97M-V's.", "its_parts_kJ_per_mol": {"ωB97M-V electronic energy": 455.1, "spin–orbit shift": -0.7, "PBE0-D3(BJ) zero-point energy": -9.1, "heating to 298 K": 0.5}, "PBE0-D3(BJ)_entropy_at_298_K_J_per_mol_K": 179, "ωB97M-V_Gibbs_energy_at_1_bar_kJ_per_mol": {"298 K": 392, "500 K": 354, "700 K": 316}, "D3(BJ)_dispersion's_part_of_PBE0's_value_kJ_per_mol": 16.5}, "the_broken_bond_in_PBE0-D3(BJ)": {"ligand": "OSiMe3", "distances_Å": {"Ti–O": 1.724}, "bond_order": 1.22, "relaxed_force_constant_N_per_m": 488, "ligand's_intrinsic_charge_e": -0.19, "ligand's_Bader_charge_e": -0.44, "electronic_energy_to_part_the_unrelaxed_fragments_kJ_per_mol": 491, "their_relaxation_afterwards_kJ_per_mol": {"the rest": -25, "the ligand": -4}}, "ceilings_on_the_rate": {"method": "A rough ceiling, as no path was searched: the equilibrium constant, times the rate at which the two products would rejoin if every collision of hard spheres 5 Å across did so, and at most kT/h. A barrier to rejoining, a change of spin or the need to line up makes the real rate lower, perhaps by powers of ten. It's the forward rate alone, in the high-pressure limit, so a small molecule at a reactor's pressure can be far slower, and a surface far faster. The rates aren't checked against measurements, and an error of 10 kJ/mol changes one 8-fold at 300 °C. The methods share their entropies, whose error can be tenfold too, and isn't in the spread.", "200 °C": {"log10_of_the_rate_per_s": {"ωB97M-V": -29.9, "PBE0-D3(BJ)": -30.7, "r²SCAN-D4": -33.3, "ωB97M(2)": -33.5, "CCSD(T)": -34.2}, "spread_across_methods_in_powers_of_ten": 4.2, "in_ωB97M-V": {"set_by": "the products' parting", "ΔH_kJ_per_mol": 444, "log10_of_the_prefactor_of_exp(−ΔH/RT)_per_s": 19.1}}, "300 °C": {"log10_of_the_rate_per_s": {"ωB97M-V": -21.3, "PBE0-D3(BJ)": -21.9, "r²SCAN-D4": -24.1, "ωB97M(2)": -24.3, "CCSD(T)": -24.8}, "spread_across_methods_in_powers_of_ten": 3.5, "in_ωB97M-V": {"set_by": "the products' parting", "ΔH_kJ_per_mol": 443, "log10_of_the_prefactor_of_exp(−ΔH/RT)_per_s": 19.0}}, "400 °C": {"log10_of_the_rate_per_s": {"ωB97M-V": -15.3, "PBE0-D3(BJ)": -15.8, "r²SCAN-D4": -17.6, "ωB97M(2)": -17.8, "CCSD(T)": -18.2}, "spread_across_methods_in_powers_of_ten": 3.0, "in_ωB97M-V": {"set_by": "the products' parting", "ΔH_kJ_per_mol": 442, "log10_of_the_prefactor_of_exp(−ΔH/RT)_per_s": 19.0}}}, "species": [{"species": "TiCl3(OSiMe3)", "name": "trichloro(trimethylsiloxo)titanium", "formula": "C3H9Cl3OSiTi", "spin": "singlet", "starts_relaxed": {"by the learned potential": 24, "by DFT, until clearly higher": 3}, "in_PBE0-D3(BJ)": {"bonds_to_the_centre": [{"ligand": "Cl", "count": 3, "distances_Å": {"Ti–Cl": 2.19}, "bond_order": 0.99, "relaxed_force_constant_N_per_m": 245, "ligand's_intrinsic_charge_e": -0.36}, {"ligand": "OSiMe3", "count": 1, "distances_Å": {"Ti–O": 1.724}, "bond_order": 1.22, "relaxed_force_constant_N_per_m": 488, "ligand's_intrinsic_charge_e": -0.19}], "angles_degrees": {"Cl–Ti–Cl": [110, 111], "Cl–Ti–O": [107, 109]}, "centre's_charge_e": {"intrinsic": 1.28, "Bader": 2.15}, "dipole_moment_D": 3.93, "highest_filled_level_eV": -8.79, "orbital_gap_eV": 5.93, "zero_point_energy_kJ_per_mol": 314.4, "entropy_at_298_K_J_per_mol_K": 521, "strongest_harmonic_infrared_bands_[cm⁻¹,km/mol]": [[496, 290], [769, 45], [866, 487], [1007, 917], [1280, 115]], "atoms_Å": "Ti 0.000 0.000 0.000; Cl 1.819 -0.518 1.104; Cl -0.812 1.902 0.718; Cl 0.418 0.094 -2.147; C -1.557 -3.919 -0.594; Si -1.936 -2.673 0.731; C -3.748 -2.275 0.826; C -1.231 -3.162 2.380; O -1.153 -1.250 0.285; H -2.042 -4.874 -0.377; H -0.482 -4.096 -0.668; H -1.912 -3.574 -1.568; H -4.319 -3.158 1.125; H -3.938 -1.488 1.558; H -4.127 -1.939 -0.141; H -0.149 -3.294 2.315; H -1.667 -4.101 2.726; H -1.433 -2.397 3.133"}}, {"species": "TiCl3", "name": "titanium trichloride", "formula": "Cl3Ti", "spin": "doublet", "⟨S²⟩_in_ωB97M-V": 0.753, "starts_relaxed": {"by the learned potential": 16, "by DFT, until clearly higher": 5}, "in_PBE0-D3(BJ)": {"bonds_to_the_centre": [{"ligand": "Cl", "count": 3, "distances_Å": {"Ti–Cl": 2.19}, "bond_order": 0.99, "relaxed_force_constant_N_per_m": 248, "ligand's_intrinsic_charge_e": -0.4}], "angles_degrees": {"Cl–Ti–Cl": [120]}, "centre's_charge_e": {"intrinsic": 1.18, "Bader": 1.81}, "centre's_intrinsic_spin_population": 1.08, "dipole_moment_D": 0.0, "highest_filled_level_eV": -7.67, "orbital_gap_eV": 4.49, "zero_point_energy_kJ_per_mol": 9.9, "entropy_at_298_K_J_per_mol_K": 333, "strongest_harmonic_infrared_bands_[cm⁻¹,km/mol]": [[503, 340]], "atoms_Å": "Ti 0.000 0.000 0.000; Cl 0.498 -2.129 0.122; Cl -1.982 0.623 -0.694; Cl 1.484 1.506 0.572"}}, {"species": "OSiMe3", "name": "trimethylsiloxyl radical", "formula": "C3H9OSi", "smiles": "C[Si](C)(C)[O]", "spin": "doublet", "⟨S²⟩_in_ωB97M-V": 0.754}], "notes_on_the_results": {"doubts": ["ωB97M-V's reaction energy is 38 kJ/mol below CCSD(T)'s 494 (both electronic), so the main value is unsure."]}, "run_times": ["search over shapes, conformers and spins, with the learned potential OrbMol-v2, 3 runs (4 to 18 atoms): 17 to 71 s each on 4 vCPUs (AMD EPYC).", "PBE0-D3(BJ) relaxations and vibrations, in the DFT code (18 atoms): 537 s on 8 vCPUs (AMD EPYC).", "single points in four functionals, with PBE0's charges and bond orders, in the DFT code (18 atoms): 207 s on 8 vCPUs (AMD EPYC).", "PBE0-D3(BJ) relaxations and vibrations, in the DFT code, 2 runs (4 to 14 atoms): 65 to 280 s each on 4 vCPUs (AMD EPYC).", "single points in four functionals, with PBE0's charges and bond orders, in the DFT code, 2 runs (4 to 14 atoms): 59 to 90 s each on 4 vCPUs (AMD EPYC).", "CCSD(T) in a triple-zeta basis, and MP2 in a quadruple-zeta one, in the DFT code (18 atoms): 572 s on 32 vCPUs (Intel Xeon).", "CCSD(T) in a triple-zeta basis, and MP2 in a quadruple-zeta one, in the DFT code (4 atoms): 104 s on 8 vCPUs (AMD EPYC).", "CCSD(T) in a triple-zeta basis, and MP2 in a quadruple-zeta one, in the DFT code (14 atoms): 172 s on 16 vCPUs (AMD EPYC).", "PBE0-D3(BJ) single points of the two unrelaxed fragments, in the DFT code (14 atoms): 32 s on 8 vCPUs (AMD EPYC)."]}